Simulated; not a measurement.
{"material": "amorphous Nb₀.₈Ti₀.₂O₁.₄₆N₀.₆₃ on 4H-SiC", "family": "amorphous insulators on GaN and silicon carbide", "design": {"channel": "4H-SiC", "host": "Nb", "guest": "Ti", "share": 0.2, "nitrogen": 0.3}, "what": "one periodic stack of amorphous Nb₀.₈Ti₀.₂O₁.₄₆N₀.₆₃ and 4H-SiC(0001), with two interfaces", "formula": "Nb24Ti6C120H24N22O51Si120", "method": "Quenched from the melt with the learned potential PET-MAD, and partly relaxed in r²SCAN with the channel's inner planes held. The barriers use this stack's line-up, HSE06 edges for the channel, and dielectric-dependent PBE0 edges for the vibrating glass. The channel is two mirrored halves, whose backs are capped with hydrogen and face each other across a gap.", "check_against_measurements": {"summary": "Barriers for holes were compared with 18 photoemission values from three groups, mostly of simple oxides on GaN. A change of insulator within one group's values was 0.63 eV off, against 1.03 eV for predicting no change, but among the metal oxides alone it was hardly better than predicting no change. Barriers for electrons failed the same check (1.6 eV off, no better than no change), and oxynitrides, the interface's own dipole and the other properties are unchecked.", "properties": {"barrier for holes": {"bar": "missed, with an error in a change of 0.63 eV, where 0.5 was allowed and predicting no change gives 1.03", "least_change_taken_as_resolved": "0.65 eV"}}, "failed": {"barrier for electrons": "an error in a change of 1.63 eV, against a bar of 0.50 and 1.60 for predicting no change"}}, "known_limit": "Against 12 measured cases on GaN and SiC, ten of this method's conduction edges were within about 0.8 eV, as often high as low. MgO's was about 3 eV too low, and that of an oxide of Al and Ti 1.5 eV too high. So a change in the barrier for electrons between insulators was no better than predicting none.", "caveats": ["By our own rule, a cell is partly crystallised if its cations' strongest Bragg peak is over half a perfect crystal's. Glassy ones have 0.15 to 0.4 of it, and some lie between.", "The hybrid's gaps of these glasses can miss those of real films by about 2 eV either way. Silica's is 9.9 eV against a measured 8.9 (Afanas'ev and Stesmans, 2000), and MgO's barriers on GaN are 2.3 eV for holes and 0.1 for electrons, against a measured 1.2 and 2.8 (Supardan and colleagues, 2019)."], "quench_ps": 14.1, "partly_crystallised": false, "strongest_bragg_peak_of_the_cations": 0.407, "barriers_ev": {"electrons": -0.837, "holes": 0.999}, "r2scan_gap_at_one_k_point_ev": 1.508, "largest_force_left_ev_angstrom": 0.164, "structure_from_learned_potential": {"lattice_angstrom": [[9.228, 5.328, 0.0], [-9.228, 5.328, 0.0], [0.0, 0.0, 43.619]], "sites_fractional": [["Si", 0.9979, 0.5072, 0.6274], ["Si", 0.1671, 0.8403, 0.6271], ["Si", 0.9974, 0.0055, 0.6281], ["Si", 0.1669, 0.3409, 0.6284], ["Si", 0.3282, 0.6704, 0.6283], ["Si", 0.3311, 0.1703, 0.6284], ["Si", 0.4961, 0.5086, 0.6296], ["Si", 0.6689, 0.8395, 0.6295], ["Si", 0.4998, 0.0064, 0.6279], ["Si", 0.6654, 0.3378, 0.6271], ["Si", 0.8263, 0.6687, 0.6295], ["Si", 0.8313, 0.1711, 0.6281], ["C", 0.1647, 0.6724, 0.6129], ["C", 0.3331, 0.0052, 0.6129], ["C", 0.1652, 0.1717, 0.6144], ["C", 0.3311, 0.5053, 0.6134], ["C", 0.4995, 0.8371, 0.6153], ["C", 0.4977, 0.3394, 0.615], ["C", 0.664, 0.6713, 0.614], ["C", 0.8321, 0.005, 0.6135], ["C", 0.6662, 0.1713, 0.613], ["C", 0.8307, 0.5051, 0.6137], ["C", 0.9964, 0.8362, 0.6151], ["C", 0.9989, 0.3385, 0.6145], ["Si", 0.1666, 0.6676, 0.5702], ["Si", 0.3335, 0.0009, 0.5703], ["Si", 0.1664, 0.1676, 0.5708], ["Si", 0.3332, 0.501, 0.5706], ["Si", 0.5001, 0.8337, 0.5712], ["Si", 0.4995, 0.3346, 0.5711], ["Si", 0.6661, 0.6674, 0.5709], ["Si", 0.8328, 0.0006, 0.5706], ["Si", 0.6666, 0.1671, 0.5703], ["Si", 0.8328, 0.5011, 0.5705], ["Si", 0.9988, 0.8335, 0.571], ["Si", 0.9999, 0.3341, 0.5708], ["C", 0.1667, 0.5, 0.5562], ["C", 0.3333, 0.8333, 0.5562], ["C", 0.1667, 1.0, 0.5562], ["C", 0.3333, 0.3333, 0.5562], ["C", 0.5, 0.6667, 0.5562], ["C", 0.5, 0.1667, 0.5562], ["C", 0.6667, 0.5, 0.5562], ["C", 0.8333, 0.8333, 0.5562], ["C", 0.6667, 1.0, 0.5562], ["C", 0.8333, 0.3333, 0.5562], ["C", 0.0, 0.6667, 0.5562], ["C", 0.0, 0.1667, 0.5562], ["Si", 0.1667, 0.5, 0.5128], ["Si", 0.3333, 0.8333, 0.5128], ["Si", 0.1667, 1.0, 0.5128], ["Si", 0.3333, 0.3333, 0.5128], ["Si", 0.5, 0.6667, 0.5128], ["Si", 0.5, 0.1667, 0.5128], ["Si", 0.6667, 0.5, 0.5128], ["Si", 0.8333, 0.8333, 0.5128], ["Si", 0.6667, 1.0, 0.5128], ["Si", 0.8333, 0.3333, 0.5128], ["Si", 0.0, 0.6667, 0.5128], ["Si", 0.0, 0.1667, 0.5128], ["C", 0.1667, 0.6667, 0.4984], ["C", 0.3333, 0.0, 0.4984], ["C", 0.1667, 0.1667, 0.4984], ["C", 0.3333, 0.5, 0.4984], ["C", 0.5, 0.8333, 0.4984], ["C", 0.5, 0.3333, 0.4984], ["C", 0.6667, 0.6667, 0.4984], ["C", 0.8333, 0.0, 0.4984], ["C", 0.6667, 0.1667, 0.4984], ["C", 0.8333, 0.5, 0.4984], ["C", 0.0, 0.8333, 0.4984], ["C", 0.0, 0.3333, 0.4984], ["Si", 0.1667, 0.6667, 0.4551], ["Si", 0.3333, 0.0, 0.4551], ["Si", 0.1667, 0.1667, 0.4551], ["Si", 0.3333, 0.5, 0.4551], ["Si", 0.5, 0.8333, 0.4551], ["Si", 0.5, 0.3333, 0.4551], ["Si", 0.6667, 0.6667, 0.4551], ["Si", 0.8333, 0.0, 0.4551], ["Si", 0.6667, 0.1667, 0.4551], ["Si", 0.8333, 0.5, 0.4551], ["Si", 0.0, 0.8333, 0.4551], ["Si", 0.0, 0.3333, 0.4551], ["C", 1.0, 0.5, 0.4408], ["C", 0.1667, 0.8333, 0.4408], ["C", 0.0, 0.0, 0.4408], ["C", 0.1667, 0.3333, 0.4408], ["C", 0.3333, 0.6667, 0.4408], ["C", 0.3333, 0.1667, 0.4408], ["C", 0.5, 0.5, 0.4408], ["C", 0.6667, 0.8333, 0.4408], ["C", 0.5, 1.0, 0.4408], ["C", 0.6667, 0.3333, 0.4408], ["C", 0.8333, 0.6667, 0.4408], ["C", 0.8333, 0.1667, 0.4408], ["Si", 1.0, 0.5, 0.3974], ["Si", 0.1667, 0.8333, 0.3974], ["Si", 0.0, 0.0, 0.3974], ["Si", 0.1667, 0.3333, 0.3974], ["Si", 0.3333, 0.6667, 0.3974], ["Si", 0.3333, 0.1667, 0.3974], ["Si", 0.5, 0.5, 0.3974], ["Si", 0.6667, 0.8333, 0.3974], ["Si", 0.5, 1.0, 0.3974], ["Si", 0.6667, 0.3333, 0.3974], ["Si", 0.8333, 0.6667, 0.3974], ["Si", 0.8333, 0.1667, 0.3974], ["C", 0.1667, 0.6667, 0.3829], ["C", 0.3333, 0.0, 0.3829], ["C", 0.1667, 0.1667, 0.3829], ["C", 0.3333, 0.5, 0.3829], ["C", 0.5, 0.8333, 0.3829], ["C", 0.5, 0.3333, 0.3829], ["C", 0.6667, 0.6667, 0.3829], ["C", 0.8333, 0.0, 0.3829], ["C", 0.6667, 0.1667, 0.3829], ["C", 0.8333, 0.5, 0.3829], ["C", 0.0, 0.8333, 0.3829], ["C", 0.0, 0.3333, 0.3829], ["H", 0.1667, 0.6667, 0.3584], ["H", 0.3333, 0.0, 0.3584], ["H", 0.1667, 0.1667, 0.3584], ["H", 0.3333, 0.5, 0.3584], ["H", 0.5, 0.8333, 0.3584], ["H", 0.5, 0.3333, 0.3584], ["H", 0.6667, 0.6667, 0.3584], ["H", 0.8333, 0.0, 0.3584], ["H", 0.6667, 0.1667, 0.3584], ["H", 0.8333, 0.5, 0.3584], ["H", 0.0, 0.8333, 0.3584], ["H", 0.0, 0.3333, 0.3584], ["Si", 0.0003, 0.5025, 0.9991], ["Si", 0.1621, 0.8316, 0.9984], ["Si", 0.996, 0.0004, 0.0002], ["Si", 0.1663, 0.3314, 0.9992], ["Si", 0.331, 0.6652, 0.9999], ["Si", 0.3328, 0.167, 0.9997], ["Si", 0.5002, 0.4999, 0.9981], ["Si", 0.6627, 0.8316, 0.999], ["Si", 0.5009, 0.0001, 0.9992], ["Si", 0.67, 0.3349, 0.9992], ["Si", 0.83, 0.6665, 0.0009], ["Si", 0.8316, 0.1674, 0.9994], ["C", 0.1661, 0.6671, 0.014], ["C", 0.3325, 0.9992, 0.0128], ["C", 0.1653, 0.166, 0.0142], ["C", 0.333, 0.4985, 0.0135], ["C", 0.4977, 0.8321, 0.0137], ["C", 0.5013, 0.3343, 0.0132], ["C", 0.6627, 0.6663, 0.0143], ["C", 0.8285, 0.9993, 0.0139], ["C", 0.6661, 0.1668, 0.0142], ["C", 0.8346, 0.501, 0.0146], ["C", 0.9979, 0.8348, 0.0143], ["C", 0.9999, 0.3339, 0.0134], ["Si", 0.1663, 0.6667, 0.0574], ["Si", 0.3331, 0.9997, 0.057], ["Si", 0.1664, 0.1667, 0.0576], ["Si", 0.3334, 0.4996, 0.0573], ["Si", 0.4996, 0.8331, 0.0574], ["Si", 0.5006, 0.3339, 0.0571], ["Si", 0.6656, 0.6666, 0.0575], ["Si", 0.8321, 0.9996, 0.0575], ["Si", 0.6667, 0.1668, 0.0575], ["Si", 0.8338, 0.5001, 0.0576], ["Si", 0.9999, 0.8338, 0.0575], ["Si", 0.0001, 0.3336, 0.0573], ["C", 0.1667, 0.5, 0.072], ["C", 0.3333, 0.8333, 0.072], ["C", 0.1667, 1.0, 0.072], ["C", 0.3333, 0.3333, 0.072], ["C", 0.5, 0.6667, 0.072], ["C", 0.5, 0.1667, 0.072], ["C", 0.6667, 0.5, 0.072], ["C", 0.8333, 0.8333, 0.072], ["C", 0.6667, 1.0, 0.072], ["C", 0.8333, 0.3333, 0.072], ["C", 0.0, 0.6667, 0.072], ["C", 0.0, 0.1667, 0.072], ["Si", 0.1667, 0.5, 0.1154], ["Si", 0.3333, 0.8333, 0.1154], ["Si", 0.1667, 1.0, 0.1154], ["Si", 0.3333, 0.3333, 0.1154], ["Si", 0.5, 0.6667, 0.1154], ["Si", 0.5, 0.1667, 0.1154], ["Si", 0.6667, 0.5, 0.1154], ["Si", 0.8333, 0.8333, 0.1154], ["Si", 0.6667, 1.0, 0.1154], ["Si", 0.8333, 0.3333, 0.1154], ["Si", 0.0, 0.6667, 0.1154], ["Si", 0.0, 0.1667, 0.1154], ["C", 0.1667, 0.6667, 0.1299], ["C", 0.3333, 0.0, 0.1299], ["C", 0.1667, 0.1667, 0.1299], ["C", 0.3333, 0.5, 0.1299], ["C", 0.5, 0.8333, 0.1299], ["C", 0.5, 0.3333, 0.1299], ["C", 0.6667, 0.6667, 0.1299], ["C", 0.8333, 0.0, 0.1299], ["C", 0.6667, 0.1667, 0.1299], ["C", 0.8333, 0.5, 0.1299], ["C", 0.0, 0.8333, 0.1299], ["C", 0.0, 0.3333, 0.1299], ["Si", 0.1667, 0.6667, 0.1732], ["Si", 0.3333, 0.0, 0.1732], ["Si", 0.1667, 0.1667, 0.1732], ["Si", 0.3333, 0.5, 0.1732], ["Si", 0.5, 0.8333, 0.1732], ["Si", 0.5, 0.3333, 0.1732], ["Si", 0.6667, 0.6667, 0.1732], ["Si", 0.8333, 0.0, 0.1732], ["Si", 0.6667, 0.1667, 0.1732], ["Si", 0.8333, 0.5, 0.1732], ["Si", 0.0, 0.8333, 0.1732], ["Si", 0.0, 0.3333, 0.1732], ["C", 1.0, 0.5, 0.1875], ["C", 0.1667, 0.8333, 0.1875], ["C", 0.0, 0.0, 0.1875], ["C", 0.1667, 0.3333, 0.1875], ["C", 0.3333, 0.6667, 0.1875], ["C", 0.3333, 0.1667, 0.1875], ["C", 0.5, 0.5, 0.1875], ["C", 0.6667, 0.8333, 0.1875], ["C", 0.5, 1.0, 0.1875], ["C", 0.6667, 0.3333, 0.1875], ["C", 0.8333, 0.6667, 0.1875], ["C", 0.8333, 0.1667, 0.1875], ["Si", 1.0, 0.5, 0.2309], ["Si", 0.1667, 0.8333, 0.2309], ["Si", 0.0, 0.0, 0.2309], ["Si", 0.1667, 0.3333, 0.2309], ["Si", 0.3333, 0.6667, 0.2309], ["Si", 0.3333, 0.1667, 0.2309], ["Si", 0.5, 0.5, 0.2309], ["Si", 0.6667, 0.8333, 0.2309], ["Si", 0.5, 1.0, 0.2309], ["Si", 0.6667, 0.3333, 0.2309], ["Si", 0.8333, 0.6667, 0.2309], ["Si", 0.8333, 0.1667, 0.2309], ["C", 0.1667, 0.6667, 0.2454], ["C", 0.3333, 0.0, 0.2454], ["C", 0.1667, 0.1667, 0.2454], ["C", 0.3333, 0.5, 0.2454], ["C", 0.5, 0.8333, 0.2454], ["C", 0.5, 0.3333, 0.2454], ["C", 0.6667, 0.6667, 0.2454], ["C", 0.8333, 0.0, 0.2454], ["C", 0.6667, 0.1667, 0.2454], ["C", 0.8333, 0.5, 0.2454], ["C", 0.0, 0.8333, 0.2454], ["C", 0.0, 0.3333, 0.2454], ["H", 0.1667, 0.6667, 0.2699], ["H", 0.3333, 0.0, 0.2699], ["H", 0.1667, 0.1667, 0.2699], ["H", 0.3333, 0.5, 0.2699], ["H", 0.5, 0.8333, 0.2699], ["H", 0.5, 0.3333, 0.2699], ["H", 0.6667, 0.6667, 0.2699], ["H", 0.8333, 0.0, 0.2699], ["H", 0.6667, 0.1667, 0.2699], ["H", 0.8333, 0.5, 0.2699], ["H", 0.0, 0.8333, 0.2699], ["H", 0.0, 0.3333, 0.2699], ["O", 0.9491, 0.9436, 0.8598], ["Nb", 0.121, 0.6689, 0.6945], ["N", 0.598, 0.6294, 0.8966], ["N", 0.1331, 0.8125, 0.96], ["N", 0.4894, 0.5291, 0.6689], ["O", 0.3897, 0.6136, 0.8462], ["Nb", 0.7745, 0.5579, 0.8164], ["Nb", 0.5441, 0.7632, 0.8212], ["N", 0.5032, 0.0262, 0.6672], ["O", 0.6521, 0.8218, 0.9605], ["O", 0.8019, 0.6599, 0.667], ["O", 0.4691, 0.8847, 0.819], ["N", 0.1812, 0.564, 0.7206], ["N", 0.2937, 0.4424, 0.901], ["O", 0.6789, 0.8555, 0.852], ["O", 0.6721, 0.1868, 0.9107], ["O", 0.7077, 0.8879, 0.7889], ["Ti", 0.4451, 0.5086, 0.8714], ["N", 0.5829, 0.3894, 0.7867], ["Nb", 0.485, 0.8684, 0.7227], ["O", 0.5049, 0.5064, 0.9598], ["Nb", 0.3105, 0.9204, 0.8078], ["O", 0.8531, 0.5008, 0.9102], ["O", 0.9878, 0.0163, 0.6657], ["O", 0.2271, 0.795, 0.844], ["O", 0.4992, 0.1289, 0.7205], ["O", 0.5167, 0.9983, 0.9619], ["Nb", 0.4727, 0.4705, 0.7614], ["N", 0.138, 0.1406, 0.9093], ["N", 0.8133, 0.6591, 0.9621], ["O", 0.1798, 0.8508, 0.6648], ["O", 0.6322, 0.6117, 0.8346], ["Nb", 0.7721, 0.753, 0.8709], ["O", 0.1875, 0.778, 0.7798], ["N", 0.2939, 0.383, 0.7306], ["O", 0.4885, 0.6959, 0.713], ["O", 0.8043, 0.8557, 0.7229], ["Nb", 0.6843, 0.2037, 0.6932], ["O", 0.1814, 0.3603, 0.666], ["O", 0.4651, 0.865, 0.7615], ["N", 0.9914, 0.3197, 0.9092], ["Nb", 0.6552, 0.6544, 0.6953], ["Nb", 0.1718, 0.4983, 0.937], ["O", 0.4893, 0.6243, 0.7832], ["Ti", 0.3572, 0.0277, 0.6883], ["Nb", 0.8484, 0.8839, 0.7674], ["O", 0.2856, 0.0279, 0.8821], ["Nb", 0.3941, 0.2383, 0.8129], ["O", 0.787, 0.0071, 0.9118], ["O", 0.8544, 0.7347, 0.7857], ["N", 0.0063, 0.5057, 0.9582], ["O", 0.9992, 0.1697, 0.7213], ["Nb", 0.3089, 0.2866, 0.9293], ["O", 0.3306, 0.1801, 0.9624], ["N", 0.23, 0.0411, 0.8232], ["Nb", 0.0694, 0.5973, 0.7589], ["O", 0.3175, 0.6482, 0.962], ["O", 0.88, 0.6773, 0.8495], ["O", 0.1936, 0.6188, 0.8992], ["O", 0.3042, 0.6606, 0.6653], ["O", 0.0766, 0.7922, 0.8976], ["O", 0.3235, 0.1555, 0.6657], ["O", 0.8502, 0.7792, 0.9124], ["O", 0.4357, 0.0973, 0.7834], ["N", 0.1124, 0.2385, 0.8507], ["O", 0.77, 0.3994, 0.8346], ["O", 0.6738, 0.332, 0.6647], ["O", 0.0591, 0.3893, 0.7742], ["Nb", 0.865, 0.0377, 0.6945], ["N", 0.9001, 0.5144, 0.7855], ["O", 0.7624, 0.3223, 0.7274], ["O", 0.518, 0.1612, 0.8453], ["O", 0.9834, 0.0153, 0.963], ["N", 0.2899, 0.2972, 0.7853], ["Ti", 0.6123, 0.001, 0.9268], ["N", 0.4606, 0.9373, 0.8983], ["Nb", 0.9776, 0.6939, 0.9354], ["Ti", 0.8951, 0.3676, 0.8095], ["O", 0.6906, 0.3381, 0.9622], ["O", 0.4083, 0.3418, 0.8479], ["O", 0.3002, 0.8545, 0.7126], ["O", 0.6917, 0.8496, 0.667], ["O", 0.0428, 0.4516, 0.8395], ["Nb", 0.1123, 0.3885, 0.8722], ["N", 0.8244, 0.1677, 0.668], ["O", 0.0179, 0.0637, 0.7727], ["N", 0.6137, 0.5314, 0.7285], ["N", 0.1705, 0.331, 0.9585], ["Nb", 0.1286, 0.2695, 0.7595], ["N", 0.0, 0.6602, 0.7267], ["N", 0.7426, 0.2067, 0.7868], ["O", 0.6833, 0.0257, 0.7158], ["Nb", 0.1349, 0.0805, 0.863], ["Ti", 0.6704, 0.6765, 0.9391], ["Nb", 0.4932, 0.1415, 0.8861], ["O", 0.8346, 0.1716, 0.9612], ["Nb", 0.3062, 0.5009, 0.6957], ["O", 0.9993, 0.5269, 0.6644], ["Ti", 0.8279, 0.3576, 0.9329], ["Nb", 0.2512, 0.8119, 0.8857], ["O", 0.4642, 0.2931, 0.905], ["Nb", 0.6296, 0.2467, 0.7642], ["Nb", 0.9641, 0.1283, 0.9308]]}, "structure_after_r2scan": {"lattice_angstrom": [[9.228, 5.328, 0.0], [-9.228, 5.328, 0.0], [0.0, 0.0, 43.619]], "sites_fractional": [["Si", 0.9989, 0.5032, 0.6276], ["Si", 0.167, 0.8359, 0.6275], ["Si", 0.998, 0.0018, 0.628], ["Si", 0.1673, 0.3367, 0.6283], ["Si", 0.3294, 0.6668, 0.6287], ["Si", 0.3311, 0.166, 0.6287], ["Si", 0.4971, 0.5036, 0.6297], ["Si", 0.6696, 0.835, 0.6296], ["Si", 0.5004, 0.0023, 0.628], ["Si", 0.6669, 0.3339, 0.6277], ["Si", 0.8279, 0.6649, 0.6291], ["Si", 0.8319, 0.1667, 0.6285], ["C", 0.1657, 0.6689, 0.6133], ["C", 0.3331, 0.0014, 0.6133], ["C", 0.1658, 0.1684, 0.6145], ["C", 0.332, 0.502, 0.6138], ["C", 0.5001, 0.8334, 0.6155], ["C", 0.4988, 0.3353, 0.6155], ["C", 0.6646, 0.6673, 0.6142], ["C", 0.8325, 0.0013, 0.6136], ["C", 0.6669, 0.1679, 0.6133], ["C", 0.8317, 0.5013, 0.6139], ["C", 0.9974, 0.8333, 0.6151], ["C", 0.9993, 0.3348, 0.6148], ["Si", 0.1668, 0.6671, 0.5704], ["Si", 0.3334, 0.0002, 0.5704], ["Si", 0.1665, 0.167, 0.5708], ["Si", 0.3334, 0.5005, 0.5707], ["Si", 0.5001, 0.833, 0.5712], ["Si", 0.4997, 0.3338, 0.5712], ["Si", 0.666, 0.6666, 0.5709], ["Si", 0.8328, 0.0, 0.5706], ["Si", 0.6667, 0.1666, 0.5704], ["Si", 0.8328, 0.5003, 0.5706], ["Si", 0.999, 0.8329, 0.571], ["Si", 0.9998, 0.3333, 0.5708], ["C", 0.1667, 0.5, 0.5562], ["C", 0.3333, 0.8333, 0.5562], ["C", 0.1667, 1.0, 0.5562], ["C", 0.3333, 0.3333, 0.5562], ["C", 0.5, 0.6667, 0.5562], ["C", 0.5, 0.1667, 0.5562], ["C", 0.6667, 0.5, 0.5562], ["C", 0.8333, 0.8333, 0.5562], ["C", 0.6667, 1.0, 0.5562], ["C", 0.8333, 0.3333, 0.5562], ["C", 0.0, 0.6667, 0.5562], ["C", 0.0, 0.1667, 0.5562], ["Si", 0.1667, 0.5, 0.5128], ["Si", 0.3333, 0.8333, 0.5128], ["Si", 0.1667, 1.0, 0.5128], ["Si", 0.3333, 0.3333, 0.5128], ["Si", 0.5, 0.6667, 0.5128], ["Si", 0.5, 0.1667, 0.5128], ["Si", 0.6667, 0.5, 0.5128], ["Si", 0.8333, 0.8333, 0.5128], ["Si", 0.6667, 1.0, 0.5128], ["Si", 0.8333, 0.3333, 0.5128], ["Si", 0.0, 0.6667, 0.5128], ["Si", 0.0, 0.1667, 0.5128], ["C", 0.1667, 0.6667, 0.4984], ["C", 0.3333, 0.0, 0.4984], ["C", 0.1667, 0.1667, 0.4984], ["C", 0.3333, 0.5, 0.4984], ["C", 0.5, 0.8333, 0.4984], ["C", 0.5, 0.3333, 0.4984], ["C", 0.6667, 0.6667, 0.4984], ["C", 0.8333, 0.0, 0.4984], ["C", 0.6667, 0.1667, 0.4984], ["C", 0.8333, 0.5, 0.4984], ["C", 0.0, 0.8333, 0.4984], ["C", 0.0, 0.3333, 0.4984], ["Si", 0.1667, 0.6667, 0.4551], ["Si", 0.3333, 0.0, 0.4551], ["Si", 0.1667, 0.1667, 0.4551], ["Si", 0.3333, 0.5, 0.4551], ["Si", 0.5, 0.8333, 0.4551], ["Si", 0.5, 0.3333, 0.4551], ["Si", 0.6667, 0.6667, 0.4551], ["Si", 0.8333, 0.0, 0.4551], ["Si", 0.6667, 0.1667, 0.4551], ["Si", 0.8333, 0.5, 0.4551], ["Si", 0.0, 0.8333, 0.4551], ["Si", 0.0, 0.3333, 0.4551], ["C", 1.0, 0.5, 0.4408], ["C", 0.1667, 0.8333, 0.4408], ["C", 0.0, 0.0, 0.4408], ["C", 0.1667, 0.3333, 0.4408], ["C", 0.3333, 0.6667, 0.4408], ["C", 0.3333, 0.1667, 0.4408], ["C", 0.5, 0.5, 0.4408], ["C", 0.6667, 0.8333, 0.4408], ["C", 0.5, 1.0, 0.4408], ["C", 0.6667, 0.3333, 0.4408], ["C", 0.8333, 0.6667, 0.4408], ["C", 0.8333, 0.1667, 0.4408], ["Si", 1.0, 0.5, 0.3974], ["Si", 0.1667, 0.8333, 0.3974], ["Si", 0.0, 0.0, 0.3974], ["Si", 0.1667, 0.3333, 0.3974], ["Si", 0.3333, 0.6667, 0.3974], ["Si", 0.3333, 0.1667, 0.3974], ["Si", 0.5, 0.5, 0.3974], ["Si", 0.6667, 0.8333, 0.3974], ["Si", 0.5, 1.0, 0.3974], ["Si", 0.6667, 0.3333, 0.3974], ["Si", 0.8333, 0.6667, 0.3974], ["Si", 0.8333, 0.1667, 0.3974], ["C", 0.1667, 0.6667, 0.3829], ["C", 0.3333, 0.0, 0.3829], ["C", 0.1667, 0.1667, 0.3829], ["C", 0.3333, 0.5, 0.3829], ["C", 0.5, 0.8333, 0.3829], ["C", 0.5, 0.3333, 0.3829], ["C", 0.6667, 0.6667, 0.3829], ["C", 0.8333, 0.0, 0.3829], ["C", 0.6667, 0.1667, 0.3829], ["C", 0.8333, 0.5, 0.3829], ["C", 0.0, 0.8333, 0.3829], ["C", 0.0, 0.3333, 0.3829], ["H", 0.1667, 0.6667, 0.3584], ["H", 0.3333, 0.0, 0.3584], ["H", 0.1667, 0.1667, 0.3584], ["H", 0.3333, 0.5, 0.3584], ["H", 0.5, 0.8333, 0.3584], ["H", 0.5, 0.3333, 0.3584], ["H", 0.6667, 0.6667, 0.3584], ["H", 0.8333, 0.0, 0.3584], ["H", 0.6667, 0.1667, 0.3584], ["H", 0.8333, 0.5, 0.3584], ["H", 0.0, 0.8333, 0.3584], ["H", 0.0, 0.3333, 0.3584], ["Si", 0.0024, 0.5006, 0.9997], ["Si", 0.164, 0.8306, 0.9991], ["Si", 0.9982, 0.9991, 0.0006], ["Si", 0.1694, 0.33, 0.9991], ["Si", 0.3326, 0.6633, 0.0006], ["Si", 0.3351, 0.1657, 0.0001], ["Si", 0.5027, 0.4988, 0.9985], ["Si", 0.6643, 0.8299, 0.999], ["Si", 0.503, 0.9987, 0.9998], ["Si", 0.6722, 0.3326, 0.9996], ["Si", 0.8322, 0.6648, 0.0013], ["Si", 0.8339, 0.1652, 0.9996], ["C", 0.1679, 0.666, 0.0144], ["C", 0.3344, 0.9981, 0.013], ["C", 0.1675, 0.1647, 0.0144], ["C", 0.3352, 0.4972, 0.0138], ["C", 0.4993, 0.8304, 0.0139], ["C", 0.5035, 0.333, 0.0133], ["C", 0.6651, 0.6654, 0.0144], ["C", 0.8302, 0.9975, 0.014], ["C", 0.6683, 0.1652, 0.0144], ["C", 0.8363, 0.4995, 0.0148], ["C", 0.9995, 0.8336, 0.0146], ["C", 0.0022, 0.3322, 0.0134], ["Si", 0.1665, 0.6664, 0.0576], ["Si", 0.3334, 0.9995, 0.0571], ["Si", 0.1668, 0.1666, 0.0576], ["Si", 0.3337, 0.4991, 0.0573], ["Si", 0.4999, 0.8327, 0.0575], ["Si", 0.501, 0.3336, 0.0571], ["Si", 0.6659, 0.6665, 0.0576], ["Si", 0.8321, 0.9991, 0.0575], ["Si", 0.667, 0.1664, 0.0575], ["Si", 0.8341, 0.4997, 0.0577], ["Si", 0.9999, 0.8335, 0.0577], ["Si", 0.0004, 0.3332, 0.0572], ["C", 0.1667, 0.5, 0.072], ["C", 0.3333, 0.8333, 0.072], ["C", 0.1667, 1.0, 0.072], ["C", 0.3333, 0.3333, 0.072], ["C", 0.5, 0.6667, 0.072], ["C", 0.5, 0.1667, 0.072], ["C", 0.6667, 0.5, 0.072], ["C", 0.8333, 0.8333, 0.072], ["C", 0.6667, 1.0, 0.072], ["C", 0.8333, 0.3333, 0.072], ["C", 0.0, 0.6667, 0.072], ["C", 0.0, 0.1667, 0.072], ["Si", 0.1667, 0.5, 0.1154], ["Si", 0.3333, 0.8333, 0.1154], ["Si", 0.1667, 1.0, 0.1154], ["Si", 0.3333, 0.3333, 0.1154], ["Si", 0.5, 0.6667, 0.1154], ["Si", 0.5, 0.1667, 0.1154], ["Si", 0.6667, 0.5, 0.1154], ["Si", 0.8333, 0.8333, 0.1154], ["Si", 0.6667, 1.0, 0.1154], ["Si", 0.8333, 0.3333, 0.1154], ["Si", 0.0, 0.6667, 0.1154], ["Si", 0.0, 0.1667, 0.1154], ["C", 0.1667, 0.6667, 0.1299], ["C", 0.3333, 0.0, 0.1299], ["C", 0.1667, 0.1667, 0.1299], ["C", 0.3333, 0.5, 0.1299], ["C", 0.5, 0.8333, 0.1299], ["C", 0.5, 0.3333, 0.1299], ["C", 0.6667, 0.6667, 0.1299], ["C", 0.8333, 0.0, 0.1299], ["C", 0.6667, 0.1667, 0.1299], ["C", 0.8333, 0.5, 0.1299], ["C", 0.0, 0.8333, 0.1299], ["C", 0.0, 0.3333, 0.1299], ["Si", 0.1667, 0.6667, 0.1732], ["Si", 0.3333, 0.0, 0.1732], ["Si", 0.1667, 0.1667, 0.1732], ["Si", 0.3333, 0.5, 0.1732], ["Si", 0.5, 0.8333, 0.1732], ["Si", 0.5, 0.3333, 0.1732], ["Si", 0.6667, 0.6667, 0.1732], ["Si", 0.8333, 0.0, 0.1732], ["Si", 0.6667, 0.1667, 0.1732], ["Si", 0.8333, 0.5, 0.1732], ["Si", 0.0, 0.8333, 0.1732], ["Si", 0.0, 0.3333, 0.1732], ["C", 1.0, 0.5, 0.1875], ["C", 0.1667, 0.8333, 0.1875], ["C", 0.0, 0.0, 0.1875], ["C", 0.1667, 0.3333, 0.1875], ["C", 0.3333, 0.6667, 0.1875], ["C", 0.3333, 0.1667, 0.1875], ["C", 0.5, 0.5, 0.1875], ["C", 0.6667, 0.8333, 0.1875], ["C", 0.5, 1.0, 0.1875], ["C", 0.6667, 0.3333, 0.1875], ["C", 0.8333, 0.6667, 0.1875], ["C", 0.8333, 0.1667, 0.1875], ["Si", 1.0, 0.5, 0.2309], ["Si", 0.1667, 0.8333, 0.2309], ["Si", 0.0, 0.0, 0.2309], ["Si", 0.1667, 0.3333, 0.2309], ["Si", 0.3333, 0.6667, 0.2309], ["Si", 0.3333, 0.1667, 0.2309], ["Si", 0.5, 0.5, 0.2309], ["Si", 0.6667, 0.8333, 0.2309], ["Si", 0.5, 1.0, 0.2309], ["Si", 0.6667, 0.3333, 0.2309], ["Si", 0.8333, 0.6667, 0.2309], ["Si", 0.8333, 0.1667, 0.2309], ["C", 0.1667, 0.6667, 0.2454], ["C", 0.3333, 0.0, 0.2454], ["C", 0.1667, 0.1667, 0.2454], ["C", 0.3333, 0.5, 0.2454], ["C", 0.5, 0.8333, 0.2454], ["C", 0.5, 0.3333, 0.2454], ["C", 0.6667, 0.6667, 0.2454], ["C", 0.8333, 0.0, 0.2454], ["C", 0.6667, 0.1667, 0.2454], ["C", 0.8333, 0.5, 0.2454], ["C", 0.0, 0.8333, 0.2454], ["C", 0.0, 0.3333, 0.2454], ["H", 0.1667, 0.6667, 0.2699], ["H", 0.3333, 0.0, 0.2699], ["H", 0.1667, 0.1667, 0.2699], ["H", 0.3333, 0.5, 0.2699], ["H", 0.5, 0.8333, 0.2699], ["H", 0.5, 0.3333, 0.2699], ["H", 0.6667, 0.6667, 0.2699], ["H", 0.8333, 0.0, 0.2699], ["H", 0.6667, 0.1667, 0.2699], ["H", 0.8333, 0.5, 0.2699], ["H", 0.0, 0.8333, 0.2699], ["H", 0.0, 0.3333, 0.2699], ["O", 0.9812, 0.9159, 0.8615], ["Nb", 0.1262, 0.6623, 0.6939], ["N", 0.6151, 0.6036, 0.8967], ["N", 0.1323, 0.8104, 0.9607], ["N", 0.4896, 0.5183, 0.6694], ["O", 0.4177, 0.6016, 0.8467], ["Nb", 0.7881, 0.5305, 0.815], ["Nb", 0.5657, 0.7396, 0.8211], ["N", 0.5045, 0.0168, 0.6676], ["O", 0.6537, 0.8179, 0.9603], ["O", 0.8064, 0.6519, 0.6669], ["O", 0.4966, 0.8662, 0.8186], ["N", 0.1897, 0.558, 0.7214], ["N", 0.3078, 0.4307, 0.899], ["O", 0.7101, 0.8322, 0.8509], ["O", 0.6775, 0.1753, 0.9119], ["O", 0.7275, 0.8591, 0.7873], ["Ti", 0.4631, 0.4832, 0.8708], ["N", 0.598, 0.3748, 0.7884], ["Nb", 0.4803, 0.849, 0.7224], ["O", 0.5113, 0.5062, 0.9602], ["Nb", 0.3377, 0.8977, 0.8045], ["O", 0.8481, 0.4914, 0.9108], ["O", 0.9883, 0.0087, 0.6658], ["O", 0.2596, 0.7896, 0.8429], ["O", 0.4977, 0.1276, 0.7187], ["O", 0.5196, 0.9951, 0.9626], ["Nb", 0.4838, 0.4474, 0.7611], ["N", 0.144, 0.1365, 0.9087], ["N", 0.8182, 0.6555, 0.9624], ["O", 0.1786, 0.8415, 0.6653], ["O", 0.6426, 0.5734, 0.8362], ["Nb", 0.7925, 0.7264, 0.8706], ["O", 0.191, 0.7438, 0.7809], ["N", 0.3032, 0.3729, 0.7302], ["O", 0.495, 0.6813, 0.7144], ["O", 0.8111, 0.8378, 0.7215], ["Nb", 0.6795, 0.1904, 0.6929], ["O", 0.1812, 0.3526, 0.6663], ["O", 0.4584, 0.8511, 0.7616], ["N", 0.998, 0.3164, 0.9105], ["Nb", 0.6635, 0.6442, 0.6957], ["Nb", 0.1716, 0.4961, 0.9374], ["O", 0.4996, 0.5979, 0.784], ["Ti", 0.3594, 0.0234, 0.6885], ["Nb", 0.8666, 0.8546, 0.7655], ["O", 0.2948, 0.0137, 0.8828], ["Nb", 0.4113, 0.215, 0.812], ["O", 0.7947, 0.999, 0.9126], ["O", 0.8711, 0.7035, 0.7845], ["N", 0.0109, 0.5034, 0.9587], ["O", 0.9976, 0.1493, 0.7221], ["Nb", 0.312, 0.2805, 0.9292], ["O", 0.3341, 0.1764, 0.9627], ["N", 0.2545, 0.017, 0.8208], ["Nb", 0.0735, 0.5755, 0.7568], ["O", 0.3168, 0.6422, 0.9628], ["O", 0.8978, 0.6567, 0.8475], ["O", 0.2159, 0.6112, 0.9002], ["O", 0.3099, 0.6564, 0.6665], ["O", 0.0845, 0.7669, 0.8968], ["O", 0.3231, 0.1492, 0.6661], ["O", 0.8607, 0.7757, 0.9128], ["O", 0.4765, 0.0886, 0.7855], ["N", 0.0936, 0.2039, 0.8495], ["O", 0.8013, 0.3854, 0.8349], ["O", 0.6778, 0.3267, 0.6656], ["O", 0.0818, 0.3664, 0.7761], ["Nb", 0.8626, 0.0251, 0.6942], ["N", 0.891, 0.4606, 0.7817], ["O", 0.7753, 0.2886, 0.7289], ["O", 0.5413, 0.1652, 0.8478], ["O", 0.9871, 0.0115, 0.9634], ["N", 0.3062, 0.2664, 0.7826], ["Ti", 0.6183, 0.9888, 0.9289], ["N", 0.4677, 0.925, 0.9003], ["Nb", 0.9836, 0.6892, 0.9357], ["Ti", 0.9258, 0.3456, 0.8101], ["O", 0.697, 0.335, 0.9628], ["O", 0.3839, 0.298, 0.8476], ["O", 0.302, 0.8489, 0.713], ["O", 0.6913, 0.8398, 0.6672], ["O", 0.0719, 0.4449, 0.8413], ["Nb", 0.1212, 0.3628, 0.8732], ["N", 0.8225, 0.1562, 0.6685], ["O", 0.0354, 0.033, 0.7708], ["N", 0.6269, 0.5188, 0.7281], ["N", 0.1764, 0.3272, 0.9583], ["Nb", 0.1421, 0.2453, 0.7584], ["N", 0.0053, 0.6488, 0.7268], ["N", 0.7717, 0.1789, 0.7923], ["O", 0.6771, 0.0048, 0.716], ["Nb", 0.1548, 0.0711, 0.8601], ["Ti", 0.6772, 0.6706, 0.9389], ["Nb", 0.5035, 0.136, 0.8876], ["O", 0.8392, 0.1669, 0.9614], ["Nb", 0.3132, 0.4886, 0.6949], ["O", 0.0022, 0.5185, 0.665], ["Ti", 0.829, 0.3493, 0.9329], ["Nb", 0.2648, 0.8014, 0.885], ["O", 0.4705, 0.2856, 0.9047], ["Nb", 0.6792, 0.2452, 0.769], ["Nb", 0.9704, 0.1222, 0.9306]]}, "definitions": "The barrier for holes is the channel's valence edge less the insulator's, and that for electrons is the insulator's conduction edge less the channel's. By our own rule, the glass's valence edge passes over one filled level for every 20 anions, which in oxides usually puts it 0.2 to 0.7 eV under the highest, and with nitrogen can put it further. Its conduction edge passes over up to as many empty levels that are spread over fewer than ten atoms.", "run_times": ["r²SCAN and HSE06 on the channel's crystal (8 atoms): 8 s on 16 vCPUs (Intel Xeon).", "melt, quench and vibrations of the glass with PET-MAD, 6 runs (108 atoms): 1,776 to 2,561 s each on 4 vCPUs (AMD EPYC).", "r²SCAN relaxation of the glass in the DFT code, 6 runs (108 atoms): 323 to 828 s each on 16 vCPUs (AMD EPYC, Intel Xeon).", "levels of the glass in the DFT code, once with HSE06 and twice with dielectric-dependent PBE0, 6 runs (108 atoms): 429 to 941 s each on 16 vCPUs (AMD EPYC, Intel Xeon).", "melt and quench of the insulator on the channel with PET-MAD, 10 runs (271 atoms): 695 to 1,587 s each on 16 vCPUs (AMD EPYC, Intel Xeon).", "r²SCAN relaxation of the stack in the DFT code, 10 runs (367 atoms): 182 to 690 s each on 16 vCPUs (AMD EPYC, Intel Xeon)."]}